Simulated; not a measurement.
{"formula": "TaO(AsO4)", "space_group": "Pnma", "property": "electric field gradients and quadrupole couplings", "method": {"name": "r²SCAN", "program": "dft", "known_error": "In our tests on 74 crystals, 83 quadrupole couplings of various elements lay typically 10% from the measured ones, and within 25% four times in five, though small ones can be far off."}, "notes": ["The gradients are for atoms at rest. Vzz is the tensor's principal value of largest size. A coupling is the size of eQVzz/h, for the isotope's tabulated quadrupole moment Q (Stone, IAEA, INDC(NDS)-0833, 2021). A site's number counts its element's sites in the structure's order.", "Spin–orbit coupling is left out, which can move the gradients at and beside Ta. In our tests it moved some heavy elements' by next to nothing, and Bi's in Bi₂Se₃ by over half.", "The remaining notes are on the crystal's structure and ground state.", "In a wide-gap oxide of Ti, V, Nb, Ta, Mo or W, the gap in r²SCAN is typically 0 to 15% below the measured edge of absorption, by our tests."], "caution": "The crystal's structure or ground state is in some doubt; see the notes after the results.", "structure": {"cell": {"a": 11.662, "b": 5.508, "c": 6.874}, "sites": [["Ta", "4c", 0.0589, 0.25, 0.161], ["As", "4c", 0.346, 0.25, 0.9723], ["O", "4a", 0, 0, 0], ["O", "4c", 0.2049, 0.25, 0.0183], ["O", "4c", 0.4142, 0.25, 0.1866], ["O", "8d", 0.1229, 0.0008, 0.3483]], "relaxed_in": "r²SCAN", "starting_structure": "a calculated one from the Materials Project"}, "values": {"sites": {"Ta": {"Vzz_1e21_V_per_m2": 9.52, "asymmetry": 0.54, "isotope": "181Ta", "quadrupole_coupling_size_MHz": 730, "highest_NQR_line_MHz": 152}, "As": {"Vzz_1e21_V_per_m2": 1.44, "asymmetry": 0.67, "Vzz_axis": "at 84° to its shortest bond (to O)", "isotope": "75As", "quadrupole_coupling_size_MHz": 10.8, "highest_NQR_line_MHz": 5.8}, "O1": {"Vzz_1e21_V_per_m2": 2.22, "asymmetry": 0.17, "isotope": "17O", "quadrupole_coupling_size_MHz": 1.37, "highest_NQR_line_MHz": 0.409}, "O2": {"Vzz_1e21_V_per_m2": 13.3, "asymmetry": 0.05, "isotope": "17O", "quadrupole_coupling_size_MHz": 8.24, "highest_NQR_line_MHz": 2.47}, "O3": {"Vzz_1e21_V_per_m2": 13.3, "asymmetry": 0.11, "isotope": "17O", "quadrupole_coupling_size_MHz": 8.26, "highest_NQR_line_MHz": 2.47}, "O4": {"Vzz_1e21_V_per_m2": 13.9, "asymmetry": 0.04, "isotope": "17O", "quadrupole_coupling_size_MHz": 8.61, "highest_NQR_line_MHz": 2.58}}}, "ground_state": {"method": "r²SCAN", "program": "dft", "energy_above_hull_meV_per_atom": 9, "magnetic_order": "none"}, "notes_on_the_results": {"notes": ["By Löwdin's projections, As's p orbital along the axis of Vzz holds 0.64 electrons, and the two across it 0.63 each on average. These counts move charge from anions to cations, so they compare only between sites with like neighbours, and to about 0.03 electron. In our tests an imbalance of under 0.2 electron followed the gradient poorly.", "The remaining notes are on the crystal's structure and ground state.", "The crystal lies 9 meV per atom above another structure of this formula, one from our own calculations in space group Cmc2_1."]}, "run_times": {"this_property": ["r²SCAN single point with electric field gradients (28 atoms, 80 k-points): 12 s on 16 vCPUs (AMD EPYC).", "r²SCAN single point (28 atoms, 80 k-points): 15 s on 16 vCPUs (AMD EPYC).", "Together these used 7.2 vCPU-minutes."]}}